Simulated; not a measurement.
{"formula": "Rb2Cu2PaSe4", "space_group": "C2/m", "property": "band gap", "method": {"name": "HSE06, without phonons or spin–orbit coupling", "program": "dft", "known_error": "We have no test on such magnets, and in our tests on four magnetic dioxides of actinides HSE06 missed the measured gap by 0.3 eV on average."}, "notes": ["Whether the gap is direct is judged in the zone of the magnetic cell, which is twice as large as the crystal's primitive cell and folds its bands.", "Spin–orbit coupling, which is left out, splits a partly filled f shell, and may change this gap markedly.", "The remaining notes are on the crystal's structure and ground state.", "Few compounds of Pa have been made, so a missing competing phase is likelier than usual.", "A partly filled 5f shell has several states in r²SCAN, and a calculation can end in one that is up to 0.1 eV per atom above the lowest, with another gap and another ranking of the magnetic orders.", "r²SCAN puts the filled 5f levels of protactinium too high and the empty ones too low, so the real gap may be much wider than r²SCAN's.", "r²SCAN+rVV10 can choose the wrong magnetic order, or give one to a crystal that really has none."], "caution": "The crystal's structure or ground state is in some doubt; see the notes after the results.", "values": {"band_gap_eV": 1.68, "gap_type": "direct", "least_direct_gap_eV": 1.68, "band_gap_with_spin_orbit_eV": null}, "structure": {"cell": {"a": 14.985, "b": 4.135, "c": 8.034, "beta": 109.11}, "sites": [["Rb", "4i", 0.1376, 0, 0.5619], ["Cu", "4i", 0.3192, 0, 0.0118], ["Pa", "2a", 0, 0, 0], ["Se", "4i", 0.1997, 0, 0.1703], ["Se", "4i", 0.4779, 0, 0.2339]], "relaxed_in": "r²SCAN+rVV10", "starting_structure": "a calculated one from the Alexandria database"}, "ground_state": {"method": "r²SCAN+rVV10", "program": "dft", "energy_above_hull_meV_per_atom": 0, "band_gap_eV": 0.6, "band_gap_with_spin_orbit_eV": 0.45, "magnetic_order": "antiferromagnetic"}, "notes_on_the_results": {"notes": ["HSE06 with spin–orbit coupling isn't set up here for magnets. The change that the coupling makes in r²SCAN+rVV10 would leave a gap of 1.53 eV, but what it does to this partly filled shell there needn't hold in HSE06.", "The remaining notes are on the crystal's structure and ground state.", "The ground state's moments on protactinium are the spins alone, without the orbital moments that spin–orbit coupling brings. The real moments on protactinium, and their order, may be quite different, or they may vanish.", "Against the structure on which the magnetic orders were first compared, the lowest one's relaxation strains the crystal by up to 2.4%.", "The ground state's band edges weren't searched for again with spin–orbit coupling, so its gap with that may be too wide."]}, "run_times": {"this_property": ["HSE06 single point with band energies, with its SCF unconverged, 2 runs (18 atoms, 18 k-points, bands at 6 k-points, spin-polarised): 4.8 to 10 min each on 16 vCPUs (Intel Xeon).", "PBEsol+U single point, 2 runs (18 atoms, 8 k-points, spin-polarised): 75 s to 7.8 min each on 4 vCPUs (Intel Xeon).", "PBEsol+U search for the lowest filling of the orbitals (18 atoms, 8 k-points, spin-polarised, light settings): 5.7 min on 4 vCPUs (Intel Xeon).", "HSE06 single point with band energies (18 atoms, 18 k-points, bands at 6 k-points, spin-polarised): 23 min on 16 vCPUs (Intel Xeon).", "Together these used 11 vCPU-hours."]}}